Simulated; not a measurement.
{"formula": "BaYCuCoO5", "space_group": "P4/nmm", "property": "orbital make-up of the electronic states", "method": {"name": "r²SCAN+U (U = 3 eV on Cu and 2.3 eV on Co), with Löwdin's projections of the states", "program": "our DFT code", "known_error": "In our tests on eleven compounds of Cr to Ni, VASP's U, which acts on other orbitals than our DFT code's, gave the d states 1 to 9 points more of the valence edge, in one made the lowest empty state another band's, and moved the d states' centre up by up to 0.4 eV and the anion's p down by up to 0.6 in the five where those were compared, while another choice of orbitals often changes a share by 10 to 60% of itself."}, "notes": ["Our DFT code projects the states on free atoms' orbitals, made orthogonal by Löwdin's method, and our own script averages over energy, so counts and shares are approximate.", "A shell's centre is the mean energy of the middle 80% of its filled states, over all its element's atoms, and its marks are the means around their 10% and 90% points. Its count includes its share of the bonds, so a formally empty shell has one too.", "What a shell has below the lowest energy that is counted, as in the 2s bands of N, O and F, is left out, so its count can be short.", "Energies are from the valence-band top, and states are counted down to −12 eV, or −17 for Ba 5p. A shell may have gaps between its marks, so its centre is a mean and needn't be a level. Weight in a distant band can pull a mark far out, and the centre too.", "The U lowers the filled states of the shell that it acts on and raises the empty ones, so these figures depend on its size.", "The shares of the highest filled and the lowest empty state are means over any states that are degenerate with them. Those within 0.3 eV can differ, since a flatter band nearby can outweigh that state.", "The rest of the states lies in shells that aren't named, such as most elements' outer s, or in no orbital, as between the atoms. Most metals' empty p shells aren't projected on, so their neighbours' counts and shares take in part of that weight.", "The empty d shell of Ba is projected on for the shares, and not for the counts.", "The d shells of Ba and Y are wide enough to take in part of the neighbours' states, so their weight in the filled states can be too high.", "These states are calculated without spin–orbit coupling, which would split Ba 5p.", "The remaining notes are on the crystal's structure and ground state.", "In our tests on ten oxides and oxychlorides of divalent Cu, the gap in r²SCAN with a U missed measured ones by 0.4 eV on average, and was from 1.0 too narrow to 0.4 too wide.", "r²SCAN+U can choose the wrong magnetic order, or give one to a crystal that really has none.", "Where Cu is beyond divalent, the gap and the moments can be false: r²SCAN with a U gave both to LaCuO₃, whose films are paramagnetic metals (Wang et al., arXiv:2504.07369, 2025)."], "caution": "The crystal's structure or ground state is in some doubt; see the notes after the results.", "structure": {"origin_choice": 2, "cell": {"a": 5.487, "c": 7.543}, "sites": [["Ba", "2a", 0.75, 0.25, 0], ["Y", "2b", 0.75, 0.25, 0.5], ["Cu", "2c", 0.25, 0.25, 0.286], ["Co", "2c", 0.25, 0.25, 0.7497], ["O", "2c", 0.25, 0.25, 0.9868], ["O", "8j", 0.0022, 0.0022, 0.6865]], "relaxed_in": "r²SCAN+U (U = 3 eV on Cu and 2.3 eV on Co)", "starting_structure": "a calculated one from the Alexandria database"}, "values": {"filled_shells": {"Ba 5p": {"electrons_per_atom": 5.9, "centre_eV": -11.39, "lower_mark_eV": -11.8, "upper_mark_eV": -10.2}, "Y 4d": {"electrons_per_atom": 1.2, "centre_eV": -3.21, "lower_mark_eV": -5.6, "upper_mark_eV": -1.3}, "Cu 3d": {"electrons_per_atom": 9.2, "centre_eV": -3.67, "lower_mark_eV": -5.4, "upper_mark_eV": -1.5}, "Co 3d": {"electrons_per_atom": 6.9, "centre_eV": -4.5, "lower_mark_eV": -6.6, "upper_mark_eV": -1.0}, "O 2p": {"electrons_per_atom": 5.1, "centre_eV": -2.65, "lower_mark_eV": -5.3, "upper_mark_eV": -0.9}}, "shares_within_0.3_eV_of_the_valence_band_top_percent": {"O 2p": 71, "Co 3d": 17, "Cu 3d": 7, "Y 4d": 1, "Ba 5d": 1, "the rest": 4}, "shares_within_0.3_eV_of_the_conduction_band_bottom_percent": {"Cu 3d": 41, "O 2p": 25, "Co 3d": 21, "Y 4d": 4, "the rest": 9}, "shares_of_the_highest_filled_state_percent": {"O 2p": 74, "Co 3d": 18, "Cu 3d": 4, "Y 4d": 1, "the rest": 3}, "shares_of_the_lowest_empty_state_percent": {"Cu 3d": 69, "O 2p": 17, "Co 3d": 1, "Y 4d": 1, "the rest": 13}}, "ground_state": {"method": "r²SCAN+U", "program": "our DFT code", "energy_above_hull_meV_per_atom": 5, "magnetic_order": "antiferromagnetic"}, "notes_on_the_results": {"notes": ["The highest energy at which Ba 5p holds most of the states is −10.98 eV, and the next band begins 4.10 eV above that.", "The remaining notes are on the crystal's structure and ground state.", "The electrons with a U may settle in several states, and this is the lowest that a search found in this cell."]}, "run_times": {"this_property": ["Our DFT code, r²SCAN+U single point with density of states, 2 runs (36 atoms, 75 k-points, 400-point k-mesh for the density of states, spin-polarised): 77 to 91 s each on 16 vCPUs (AMD EPYC).", "Of these, the runs added for the analysis of the shells (methods run: r²SCAN+U) used 21 vCPU-minutes.", "Of these, the runs added for the analysis of the band edges (methods run: r²SCAN+U) used 24 vCPU-minutes.", "A calculation may also rest on runs that weren't added for it."]}}